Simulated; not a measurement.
{"formula": "CuSbBO5", "space_group": "C2/c", "property": "orbital make-up of the electronic states", "method": {"name": "r²SCAN+U (U = 3 eV on Cu), with Löwdin's projections of the states", "program": "our DFT code", "known_error": "In our tests on eleven compounds of Cr to Ni, VASP's U, which acts on other orbitals than our DFT code's, gave the d states 1 to 9 points more of the valence edge, in one made the lowest empty state another band's, and moved the d states' centre up by up to 0.4 eV and the anion's p down by up to 0.6 in the five where those were compared, while another choice of orbitals often changes a share by 10 to 60% of itself."}, "notes": ["Our DFT code projects the states on free atoms' orbitals, made orthogonal by Löwdin's method, and our own script averages over energy, so counts and shares are approximate.", "A shell's centre is the mean energy of the middle 80% of its filled states, over all its element's atoms, and its marks are the means around their 10% and 90% points. Its count includes its share of the bonds, so a formally empty shell has one too.", "What a shell has below the lowest energy that is counted, as in the 2s bands of N, O and F, is left out, so its count can be short.", "Energies are from the valence-band top, and states are counted down to −12 eV, or −17 for Sb 5s. A shell may have gaps between its marks, so its centre is a mean and needn't be a level. Weight in a distant band can pull a mark far out, and the centre too.", "The U lowers the filled states of the shell that it acts on and raises the empty ones, so these figures depend on its size.", "The shares of the highest filled and the lowest empty state are means over any states that are degenerate with them. Those within 0.3 eV can differ, since a flatter band nearby can outweigh that state.", "The rest of the states lies in shells that aren't named, such as most elements' outer s, or in no orbital, as between the atoms. Most metals' empty p shells aren't projected on, so their neighbours' counts and shares take in part of that weight.", "These states are calculated without spin–orbit coupling, which would split Sb 5p.", "The remaining notes are on the crystal's structure and ground state.", "In our tests on ten oxides and oxychlorides of divalent Cu, the gap in r²SCAN with a U missed measured ones by 0.4 eV on average, and was from 1.0 too narrow to 0.4 too wide.", "r²SCAN+U can choose the wrong magnetic order, or give one to a crystal that really has none."], "caution": "The crystal's structure or ground state is in some doubt; see the notes after the results.", "structure": {"cell": {"a": 6.728, "b": 7.822, "c": 7.12, "beta": 117.42}, "sites": [["Cu", "4e", 0, 0.3534, 0.25], ["Sb", "4a", 0, 0, 0], ["B", "4e", 0, 0.6778, 0.25], ["O", "4e", 0, 0.1075, 0.25], ["O", "8f", 0.0876, 0.2238, 0.6328], ["O", "8f", 0.1736, 0.4514, 0.8923]], "relaxed_in": "r²SCAN+U (U = 3 eV on Cu)", "starting_structure": "a calculated one from the Alexandria database"}, "values": {"filled_shells": {"Cu 3d": {"electrons_per_atom": 9.2, "centre_eV": -3.01, "lower_mark_eV": -5.2, "upper_mark_eV": -1.1}, "Sb 5s": {"electrons_per_atom": 0.7, "centre_eV": -8.79, "lower_mark_eV": -9.9, "upper_mark_eV": -4.5}, "Sb 5p": {"electrons_per_atom": 1.1, "centre_eV": -5.46, "lower_mark_eV": -7.6, "upper_mark_eV": -2.2}, "B 2p": {"electrons_per_atom": 1.0, "centre_eV": -5.13, "lower_mark_eV": -7.5, "upper_mark_eV": -2.7}, "O 2p": {"electrons_per_atom": 5.0, "centre_eV": -2.89, "lower_mark_eV": -6.8, "upper_mark_eV": -0.5}}, "shares_within_0.3_eV_of_the_valence_band_top_percent": {"O 2p": 84, "Cu 3d": 14, "the rest": 2}, "shares_within_0.3_eV_of_the_conduction_band_bottom_percent": {"Cu 3d": 67, "O 2p": 29, "Sb 5p": 1, "the rest": 3}, "shares_of_the_highest_filled_state_percent": {"O 2p": 88, "Cu 3d": 10, "the rest": 1}, "shares_of_the_lowest_empty_state_percent": {"Cu 3d": 70, "O 2p": 25, "Sb 5p": 1, "the rest": 4}}, "ground_state": {"method": "r²SCAN+U", "program": "our DFT code", "energy_above_hull_meV_per_atom": 95, "magnetic_order": "antiferromagnetic"}, "notes_on_the_results": {"notes": ["The remaining notes are on the crystal's structure and ground state.", "The electrons with a U may settle in several states, and this is the lowest that a search found in this cell."]}, "run_times": {"this_property": ["Our DFT code, r²SCAN+U single point with density of states (16 atoms, 144 k-points, 1,296-point k-mesh for the density of states, spin-polarised): 1.8 min on 16 vCPUs (AMD EPYC)."]}}